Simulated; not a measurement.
{"formula": "Fe7Ga12", "space_group": "P-1", "property": "electric field gradients and quadrupole couplings", "method": {"name": "r²SCAN", "program": "dft", "known_error": "In our tests on 74 crystals, none a known magnet or with a U, 83 quadrupole couplings lay typically 10% from the measured ones, but small ones can be far off, and in four salts with nearly degenerate d orbitals Fe's Mössbauer splittings were mostly 1.6 to 3 times too large."}, "notes": ["The gradients are for atoms at rest. Vzz is the tensor's principal value of largest size. A coupling is the size of eQVzz/h, for the isotope's tabulated quadrupole moment Q (Stone, IAEA, INDC(NDS)-0833, 2021). A site's number counts its element's sites in the structure's order.", "The gradients are those of the magnetic state, whose order, uneven filling of the orbitals or slight distortion can give a site a gradient or an asymmetry that the structure's symmetry forbids. Where it makes a site's atoms differ, the largest is given. An NQR line leaves out the hyperfine field of that order, which would split it.", "The remaining notes are on the crystal's structure and ground state.", "r²SCAN puts the magnetic metals Cr, Fe and Co too low in energy beside many of their compounds, so one that has been made can seem unstable, most of all where that element is among its competing phases.", "r²SCAN can give a metal moments that are too large, or that the real one lacks, and can choose the wrong order."], "caution": "Some of these results are doubtful; see the notes after them.", "structure": {"cell": {"a": 4.972, "b": 6.224, "c": 8.885, "alpha": 88.4, "beta": 78.01, "gamma": 82.71}, "sites": [["Fe", "1a", 0, 0, 0], ["Fe", "2i", 0.087, 0.362, 0.098], ["Fe", "2i", 0.2335, 0.5254, 0.5899], ["Fe", "2i", 0.4398, 0.8317, 0.4311], ["Ga", "2i", 0.0948, 0.1822, 0.5027], ["Ga", "2i", 0.2191, 0.2831, 0.821], ["Ga", "2i", 0.2755, 0.8662, 0.7213], ["Ga", "2i", 0.2751, 0.9953, 0.2007], ["Ga", "2i", 0.2949, 0.5106, 0.3035], ["Ga", "2i", 0.3807, 0.6901, 0.9822]], "relaxed_in": "r²SCAN", "starting_structure": "a guess, made by putting other elements into another crystal's structure, and relaxing or resizing it with learned potentials"}, "values": {"sites": {"Fe1": {"Vzz_1e21_V_per_m2": -2.85, "asymmetry": 0.92}, "Fe2": {"Vzz_1e21_V_per_m2": -2.31, "asymmetry": 0.66}, "Fe3": {"Vzz_1e21_V_per_m2": 3.39, "asymmetry": 1.0}, "Fe4": {"Vzz_1e21_V_per_m2": 1.61, "asymmetry": 0.93}, "Ga1": {"Vzz_1e21_V_per_m2": 11.1, "asymmetry": 0.35, "Vzz_axis": "at 83° to its shortest bond (to Fe)", "isotope": "69Ga", "quadrupole_coupling_size_MHz": 46.0, "highest_NQR_line_MHz": 23.5}, "Ga2": {"Vzz_1e21_V_per_m2": 11.4, "asymmetry": 0.78, "Vzz_axis": "at 74° to its shortest bond (to Fe)", "isotope": "69Ga", "quadrupole_coupling_size_MHz": 47.1, "highest_NQR_line_MHz": 25.8}, "Ga3": {"Vzz_1e21_V_per_m2": 8.98, "asymmetry": 0.29, "Vzz_axis": "at 89° to its shortest bond (to Fe)", "isotope": "69Ga", "quadrupole_coupling_size_MHz": 37.1, "highest_NQR_line_MHz": 18.8}, "Ga4": {"Vzz_1e21_V_per_m2": -11.6, "asymmetry": 0.56, "Vzz_axis": "towards a neighbouring Fe", "isotope": "69Ga", "quadrupole_coupling_size_MHz": 47.9, "highest_NQR_line_MHz": 25.2}, "Ga5": {"Vzz_1e21_V_per_m2": -10.3, "asymmetry": 0.79, "Vzz_axis": "towards a neighbouring Fe", "isotope": "69Ga", "quadrupole_coupling_size_MHz": 42.7, "highest_NQR_line_MHz": 23.5}, "Ga6": {"Vzz_1e21_V_per_m2": -7.25, "asymmetry": 0.93, "Vzz_axis": "at 24° to its shortest bond (to Fe)", "isotope": "69Ga", "quadrupole_coupling_size_MHz": 30.0, "highest_NQR_line_MHz": 17.0}}}, "ground_state": {"method": "r²SCAN", "program": "dft", "energy_above_hull_meV_per_atom": 50, "magnetic_order": "ferromagnetic", "kind_of_order_is_decided_in_this_method": false}, "notes_on_the_results": {"notes": ["By Löwdin's projections, Ga1's p orbital along the axis of Vzz holds 0.60 electrons, and the two across it 0.85 each on average; Ga2's p orbital along the axis of Vzz holds 0.58 electrons, and the two across it 0.85 each on average; Ga4's p orbital along the axis of Vzz holds 0.88 electrons, and the two across it 0.63 each on average. These counts move charge from anions to cations, so they compare only between sites with like neighbours, and to about 0.03 electron. In our tests such counts followed large changes of a gradient, but not always those of about 10%.", "At Fe1, Fe2, Fe3 and Fe4, a coarser mesh of k-points may change the gradient by up to a quarter, or by 0.04 × 10²¹ V/m² where it is small.", "Where the asymmetry is near 1, Vzz's sign and axis say little.", "The remaining notes are on the crystal's structure and ground state.", "The magnetic order is undecided, since the lowest states are too close to rank with confidence."]}, "run_times": {"this_property": ["r²SCAN single point with electric field gradients, 2 runs (19 atoms, spin-polarised): 2.5 min (352 k-points) and 6.5 min (780 k-points) on 16 vCPUs (AMD EPYC).", "r²SCAN single point (19 atoms, 384 k-points, spin-polarised): 3.9 min on 16 vCPUs (AMD EPYC).", "Together these used 3.4 vCPU-hours."]}}